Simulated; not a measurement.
{"formula": "Sr2Rh3CuBi4", "space_group": "P-4m2", "property": "optical response and colour of a metal", "method": {"name": "r²SCAN+rVV10", "program": "dft", "known_error": "In our tests on 21 metals, its reflectance near 633 nm missed the measured one by 4 percentage points in the median, but by 19 to 28 in copper, TiN and AuAl₂, and in an earlier test by 38 in VN."}, "notes": ["The spectrum is that of independent particles, without local fields or spin–orbit coupling. The free electrons' damping isn't calculated, but taken as 0.1 eV. The transitions between bands are smeared by 0.1 eV, and their lifetimes, which would smooth peaks and dips, are left out.", "A reflectance is a flat surface's at normal incidence, and the colour is that of its mirror reflection in daylight. They and ε are means over polarisations. The film is free-standing and has that mean ε, and the sunlight is AM1.5G. The sphere is far smaller than the wavelength, and a value for a range is a mean over photon energy. The dip is the lowest clear local minimum from 390 to 750 nm, and its place is only rough.", "The lowest plasmon is taken as the first energy at which ε₁ rises through zero with an ε₂ under 2, or under 5 if that zero is sharp. The strongest peak of energy loss can lie far higher. Over 8 eV ε₁ often grazes zero, so the plasmon can be many eV wide, and another zero could have counted. Its energy hasn't been tested against measurement."], "values": {"unscreened_plasma_energy_of_free_electrons_eV": 4.05, "least_unscreened_plasma_energy_over_polarisations_eV": 2.95, "polarisation_of_plasmon_and_onset": "across c", "lowest_plasmon_eV": 13.66, "interband_onset_eV": null, "reflectance_percent": {"450 nm": 30, "550 nm": 44, "633 nm": 52, "650 nm": 53}, "permittivity_at_633_nm": {"ε1": -3.8, "ε2": 9.9}, "dip_in_reflectance": {"wavelength_nm": 430, "reflectance_percent": 29}, "interband_ε2": {"0.5 eV": 55, "0.75 eV": 37, "1 eV": 27, "1.25 eV": 20, "1.5 eV": 16, "2 eV": 9.5, "3 eV": 6.7, "5 eV": 8.5}, "plasmonic_quality_−ε1/ε2_at_633_nm": 0.38, "colour_CIELAB": {"L*": 73, "a*": 0, "b*": 17, "C*": 17}, "sunlight_absorbed_by_an_opaque_piece_percent": 43, "daylight_through_a_10_nm_film_percent": 45, "width_of_hyperbolic_range_eV": 0.0, "absorption_of_a_small_sphere_in_water_um2_per_um3": {"400 to 700 nm": 26, "700 to 1350 nm": 7.4}, "mean_interband_ε2_from_800_to_2500_nm": 29}, "structure": {"cell": {"a": 4.754, "c": 10.585}, "sites": [["Sr", "2g", 0, 0.5, 0.2424], ["Rh", "1a", 0, 0, 0], ["Rh", "2g", 0, 0.5, 0.6239], ["Cu", "1b", 0.5, 0.5, 0], ["Bi", "1c", 0.5, 0.5, 0.5], ["Bi", "1d", 0, 0, 0.5], ["Bi", "2g", 0, 0.5, 0.8757]], "relaxed_in": "r²SCAN+rVV10", "starting_structure": "a calculated one from the Alexandria database"}, "ground_state": {"method": "r²SCAN+rVV10", "program": "dft", "energy_above_hull_meV_per_atom": 78, "magnetic_order": "none"}, "notes_on_the_results": {"notes": ["The free electrons' plasma energy is 4.05 eV (4.5 across c and 3.0 along c). The plasmon is given for light polarised across c, where the crystal conducts best. That polarisation's ε₁ first rises through zero at 2.37 eV, but with an ε₂ of 8.4 that is too damped to count as a plasmon. The lowest zero that is sharp, or has little loss, is the plasmon at 13.66 eV.", "Up to 8 eV, the mean ε₂ of the transitions between bands has a local peak of 9.5 at 4.6 eV. For light polarised across c, the ε₂ of the transitions between bands is already over 1 at 0.3 eV, the lowest energy that is looked at, so no onset is given. A clear window, in which it stays under 1 just above the plasmon, is looked for only where the plasmon lies under 5 eV.", "At 633 nm, by axis, ε is −2.5 + 9.9i across c and −6.2 + 10i along c. Depending on the polarisation, it reflects 48% across c and 59% along c, a contrast of 10 points by the unrounded values.", "Between 0.5 and 5 eV, a small sphere of it in water absorbs with its most prominent peak at 2.54 eV, where its cross-section for each volume is 34 μm² per μm³ and ε is −1.7 + 5.0i for the polarisation that absorbs most. By 5 eV that cross-section has risen further, to 57. The sphere's plasmon needs ε₁ near −3.5 and a small ε₂.", "From 5.45 eV to 6.59 eV, ε₁ is negative for one polarisation and positive for another, and that is the widest of several such stretches. But to count as hyperbolic it has to be larger in size than ε₂ in both, and no such range is 0.05 eV wide. Within that stretch it comes nearest at 6.00 eV, where ε is −1.4 + 6.5i across c and 1.8 + 6.0i along c."]}, "run_times": {"this_property": ["r²SCAN+rVV10 single point with independent-particle optics (10 atoms, 256 k-points, 128-point k-mesh for the optics, 170 bands, k·p interpolation between the k-points): 2.8 min on 4 vCPUs (AMD EPYC)."]}}